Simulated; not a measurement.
{"series": "CF3C(O)O* → CF3* + CO2*, on the clean faces of conductors", "what_changes": "the face", "about": "These values are gathered from the members' own records, and the series may have further members that aren't given here. A pair of members is compared in the methods that have both. The methods disagree on it if two put it in opposite orders, each by more than any stated margin, and it's otherwise too close to tell if one is within that margin. Signs are counted likewise. A percentage is null where the mean size is within the margin. Agreement between methods doesn't show that they're right.", "quantities": [{"quantity": "the reaction's energy, in eV", "methods_and_checks": ["Plane-wave PAW DFT. rev-vdW-DF2 made the structures and vibrations, from starts that learned potentials proposed, and r²SCAN+rVV10, optB88-vdW and RPBE are single points on those structures. optB88-vdW is close kin to rev-vdW-DF2, so their agreement shows little, and RPBE has no dispersion, so it binds large fragments too weakly. A star marks what is adsorbed. Each fragment is alone in its cell on a clean face, where a film that grows is crowded and rough. Energies are electronic, with no zero-point energy unless they say so. Against 9 binding energies of H, O and small molecules on Ru, Rh and Ir, derived from measurements, the mean absolute error was 0.33 eV (29% of the mean size) in rev-vdW-DF2, 0.49 (43%) in r²SCAN+rVV10, 0.33 (29%) in optB88-vdW and 0.29 (25%) in RPBE. In rev-vdW-DF2, all of them were too strong. RPBE's error is mostly that of NH₃ and two alkanes, which it binds too weakly or not at all. In rev-vdW-DF2, 7 differences between them of over 0.2 eV (0.61 on average) were 25% off, and 100% had the right sign. So rev-vdW-DF2 missed our pass mark (0.2 eV and 25%, with differences under 50% off and 85% right in sign). Trends between faces are barely tested. No measured case had a halogen, a precursor or a large ligand, or was on Mo or a compound."], "members": [{"member": "Ir(211)", "rev-vdW-DF2": 0.0, "r²SCAN+rVV10": -0.04, "optB88-vdW": -0.01, "RPBE": 0.11}, {"member": "Rh(111)", "rev-vdW-DF2": 0.17, "r²SCAN+rVV10": 0.22, "optB88-vdW": 0.1, "RPBE": -0.07}], "agreement": {"margin": 0.05, "all methods but RPBE": {"on_each_member's_sign": {"agree": 1, "disagree": 0, "too_close_to_tell": 1}, "on_each_pair's_order": {"agree": 1, "disagree": 0}}, "all methods": {"on_each_member's_sign": {"agree": 0, "disagree": 1, "too_close_to_tell": 1}, "on_each_pair's_order": {"agree": 0, "disagree": 1}}, "r²SCAN+rVV10 against rev-vdW-DF2": {"on_each_member's_sign": {"agree": 1, "disagree": 0, "too_close_to_tell": 1}, "on_each_pair's_order": {"agree": 1, "disagree": 0}, "mean_difference": 0.005, "mean_absolute_difference_as_percent_of_the_mean_size": 52.9, "mean_absolute_difference_in_changes_between_members_as_percent_of_their_mean_size": 52.9}, "optB88-vdW against rev-vdW-DF2": {"on_each_member's_sign": {"agree": 1, "disagree": 0, "too_close_to_tell": 1}, "on_each_pair's_order": {"agree": 1, "disagree": 0}, "mean_difference": -0.04, "mean_absolute_difference_as_percent_of_the_mean_size": 47.1, "mean_absolute_difference_in_changes_between_members_as_percent_of_their_mean_size": 35.3}, "RPBE against rev-vdW-DF2": {"on_each_member's_sign": {"agree": 0, "disagree": 1, "too_close_to_tell": 1}, "on_each_pair's_order": {"agree": 0, "disagree": 1}, "mean_difference": -0.065, "mean_absolute_difference_as_percent_of_the_mean_size": 205.9, "mean_absolute_difference_in_changes_between_members_as_percent_of_their_mean_size": 205.9}}}, {"quantity": "the barrier, as the rise from the reactants to the highest of them, the top and the products, in eV", "methods_and_checks": ["Plane-wave PAW DFT. rev-vdW-DF2 made the structures and vibrations, from starts that learned potentials proposed, and r²SCAN+rVV10, optB88-vdW and RPBE are single points on those structures. optB88-vdW is close kin to rev-vdW-DF2, so their agreement shows little, and RPBE has no dispersion, so it binds large fragments too weakly. A star marks what is adsorbed. Each fragment is alone in its cell on a clean face, where a film that grows is crowded and rough. Energies are electronic, with no zero-point energy unless they say so. Against 15 barriers of small molecules on Ru, Rh, Ir and NiAl, derived from measurements (three are those of functionals that match molecular beams, one of them RPBE), the mean absolute error was 0.41 eV (46% of the mean size) in rev-vdW-DF2, 0.50 (55%) in r²SCAN+rVV10, 0.35 (39%) in optB88-vdW and 0.16 (18%) in RPBE. On average rev-vdW-DF2 put the 7 from the gas 0.56 eV (77%) too low, the 5 splittings on the surface 0.29 eV (31%) too low and the 3 recombinations 0.28 eV (22%) too high. In rev-vdW-DF2, 29 differences between them of over 0.2 eV (0.87 on average) were 58% off, and 86% had the right sign. So rev-vdW-DF2 missed our pass mark (0.2 eV and 25%, with differences under 50% off and 85% right in sign). RPBE met it. Trends between faces are barely tested. No measured case had a halogen, a precursor or a large ligand, or was on Mo or a silicide."], "members": [{"member": "Ir(211)", "rev-vdW-DF2": 2.11, "r²SCAN+rVV10": 2.19, "optB88-vdW": 2.09, "RPBE": 2.35}, {"member": "Rh(111)", "rev-vdW-DF2": 1.83, "r²SCAN+rVV10": 1.76, "optB88-vdW": 1.86, "RPBE": 2.25}], "agreement": {"margin": 0.05, "all methods but RPBE": {"on_each_member's_sign": {"agree": 2, "disagree": 0}, "on_each_pair's_order": {"agree": 1, "disagree": 0}}, "all methods": {"on_each_member's_sign": {"agree": 2, "disagree": 0}, "on_each_pair's_order": {"agree": 1, "disagree": 0}}, "r²SCAN+rVV10 against rev-vdW-DF2": {"on_each_member's_sign": {"agree": 2, "disagree": 0}, "on_each_pair's_order": {"agree": 1, "disagree": 0}, "mean_difference": 0.005, "mean_absolute_difference_as_percent_of_the_mean_size": 3.8, "mean_absolute_difference_in_changes_between_members_as_percent_of_their_mean_size": 53.6}, "optB88-vdW against rev-vdW-DF2": {"on_each_member's_sign": {"agree": 2, "disagree": 0}, "on_each_pair's_order": {"agree": 1, "disagree": 0}, "mean_difference": 0.005, "mean_absolute_difference_as_percent_of_the_mean_size": 1.3, "mean_absolute_difference_in_changes_between_members_as_percent_of_their_mean_size": 17.9}, "RPBE against rev-vdW-DF2": {"on_each_member's_sign": {"agree": 2, "disagree": 0}, "on_each_pair's_order": {"agree": 1, "disagree": 0}, "mean_difference": 0.33, "mean_absolute_difference_as_percent_of_the_mean_size": 16.8, "mean_absolute_difference_in_changes_between_members_as_percent_of_their_mean_size": 64.3}}}]}